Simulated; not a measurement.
{"material": "amorphous SiO₂/largely crystalline HfO₂ with an oxide layer of 75% Ce and 25% Sc", "family": "dipole layers between amorphous silica and largely crystalline hafnia", "design": {"dopant": "Ce", "codopant": "Sc", "share": 25}, "added_cations_1e14_per_cm2": {"Ce": 5.44, "Sc": 1.81}, "method": "Learned potentials made this structure. NEP89 quenched the two films, and PET-MAD relaxed them, and then, with every mass set to 25 u, melted the middle of the stack at 5000 K, held it at 3200 K for 4.5 ps, cooled it to 1400 K in 9 ps and then to 100 K, and relaxed it. r²SCAN at 500 eV (PAW, Γ point, dipole correction) then relaxed it for up to 12 steps, towards 0.12 eV/Å. Atoms tagged 0 stayed where the potentials put them, and those tagged 2 moved as one body. The undoped stacks' and crystalline oxides' values were calculated beforehand in the DFT code, with the same PAW files. A threshold shift is the vacuum step of a blank, which is the same stack with a layer of HfO₂, less this stack's.", "check_against_measurements": "This method missed its check: for six elements, differences between mean shifts were 0.32 V off, where 0.25 was allowed and predicting no change gives 0.44. That supports a large change's direction, and not its size. The other quantities are unchecked. No measured shift was compared for Ce. Measured with Sc alone, in other stacks: −0.05 V for a whole film of its oxide, with fixed charge taken out (Adachi et al., ECS Transactions 11(4), 157, 2007).", "limits": "There is no silicon channel, gate metal or fixed charge, and the layer was put at the interface by hand. The potentials have no explicit long-range electrostatics. PET-MAD's energies favour large dipoles more than r²SCAN's do, so it probably exaggerates differences between layers. The slab's free faces can set its gap. The melt's height is fixed by an assumed volume for each oxide, which the added thickness mostly repeats.", "note": "This is one small glass. Its step scatters from glass to glass by 0.6 to 1.2 V, depending on the layer, so only the mean of many is a prediction. A state's shares are as the DFT code divides it among the atoms, and another division would give other shares.", "zero_of_the_shifts": "The blank only adds HfO₂ to HfO₂, which should shift nothing, yet its vacuum step lies 0.26 ± 0.05 V from that of the stack with no layer, for an unknown cause. So the zero of these shifts is unsure by about that much, and those from the blank were mostly more negative than the measured ones.", "threshold_shift_of_all_cells_V": {"mean": -0.376, "standard_error": 0.057, "cells": 125, "mean_from_the_stack_with_no_layer": -0.111}, "r2SCAN": {"vacuum_step_hafnia_less_silica_eV": -0.99, "slab_gap_eV": 0.847, "highest_filled_state_shares": {"Si": 0.0, "O": 0.93, "Hf": 0.04, "Ce": 0.02, "Sc": 0.0}, "lowest_empty_state_shares": {"Si": 0.0, "O": 0.04, "Hf": 0.0, "Ce": 0.96, "Sc": 0.0}, "threshold_shift_V": -0.637, "largest_force_left_eV_per_angstrom": 0.094, "dopants": {"Ce": {"effective_coordination_number": 4.79, "oxygen_bond_angstrom": 2.209, "share_of_its_oxygens_on_Si": 0.59, "share_of_its_oxygens_on_Hf": 0.44}, "Sc": {"effective_coordination_number": 4.66, "oxygen_bond_angstrom": 2.061, "share_of_its_oxygens_on_Si": 0.67, "share_of_its_oxygens_on_Hf": 0.11}}, "Si_O_Si_bridges": 38, "oxygens_on_one_Si": 20, "O_O_bonds": 0}, "structure_from_the_learned_potentials": {"cell_angstrom": [10.5, 10.5, 29.0], "elements": "Si Si O O Si O O Si O Si Si Si O O O O Si Si O O O O Si O O O O O Si O Si O O O O O Si O Si O Si O O O O O O O O O Si O Si Si Si Si O Si O O O O O Si Si O O O O O O Si O O O O O O Hf O O O O O Hf O O Hf O Hf O O Hf O O O Hf Hf O Hf Hf O O Hf O O O O Hf Hf O Hf Hf Hf O O O O Hf O O O O O O O Hf O Hf Hf O O Hf O O O O Hf Hf Hf O Hf O O Ce O Ce O Ce O Ce O O Sc O O O O O O Sc O Ce O O O Ce", "tags": "10011110111001011101001010100101101010011100011111101000111000010011101011221221211222222111112112122221121222212121111222111111212221212121112211111111111111111111111", "positions_angstrom": [[5.487, 6.382, 15.74], [10.06, 7.42, 6.233], [2.42, 7.739, 7.372], [3.805, 8.069, 9.67], [7.288, 0.584, 14.878], [0.21, 3.308, 9.23], [4.543, 5.544, 12.122], [6.4, 3.985, 6.78], [6.725, 0.866, 10.977], [0.545, 0.885, 11.756], [5.796, 1.483, 12.192], [7.18, 6.887, 5.927], [9.618, 8.591, 7.285], [4.662, 9.21, 14.0], [2.889, 2.609, 8.296], [0.76, 9.135, 9.529], [9.471, 2.647, 10.069], [7.775, 4.898, 9.446], [6.654, 5.325, 5.837], [9.136, 5.778, 9.709], [2.307, 5.9, 5.576], [6.117, 7.909, 5.196], [4.249, 4.044, 11.586], [0.992, 3.598, 6.77], [4.138, 4.178, 9.951], [8.722, 7.001, 5.367], [2.011, 8.724, 11.859], [6.251, 1.048, 8.344], [8.091, 9.01, 7.65], [9.743, 3.297, 14.345], [3.432, 8.661, 8.222], [1.681, 0.79, 10.568], [8.316, 9.946, 14.356], [0.709, 1.144, 8.217], [4.397, 0.751, 12.256], [4.889, 4.062, 7.349], [9.638, 5.926, 11.265], [2.571, 5.163, 8.05], [4.986, 8.916, 5.821], [6.725, 8.328, 11.886], [1.485, 0.029, 9.105], [0.51, 1.142, 16.186], [0.806, 8.001, 5.329], [0.138, 6.085, 6.994], [6.625, 2.439, 6.198], [2.584, 5.924, 17.543], [8.755, 1.373, 9.362], [8.351, 5.882, 12.301], [10.11, 2.186, 11.511], [6.506, 5.765, 9.889], [0.13, 7.246, 14.993], [2.778, 10.134, 8.214], [0.594, 8.749, 11.123], [1.266, 2.675, 8.105], [3.678, 4.028, 8.416], [6.469, 0.862, 6.719], [0.349, 10.042, 18.43], [2.676, 5.729, 15.884], [6.159, 0.122, 15.973], [7.447, 4.266, 7.979], [7.717, 10.283, 6.663], [4.834, 8.659, 7.428], [3.55, 8.438, 5.135], [7.329, 0.593, 9.508], [1.484, 5.181, 6.824], [7.299, 7.582, 7.413], [1.222, 0.994, 13.216], [7.722, 9.528, 9.157], [5.533, 3.091, 11.961], [5.354, 0.035, 5.794], [6.512, 6.413, 14.481], [2.321, 7.546, 5.757], [2.644, 0.688, 19.868], [8.277, 2.645, 18.139], [3.54, 4.449, 23.814], [5.986, 7.943, 23.862], [4.989, 7.755, 19.58], [6.305, 6.191, 22.05], [7.422, 0.943, 22.33], [3.9, 6.712, 15.399], [3.585, 6.188, 21.854], [0.573, 4.175, 16.541], [10.471, 8.337, 13.794], [8.839, 9.691, 21.853], [7.423, 4.442, 22.336], [8.793, 7.944, 23.811], [3.539, 0.944, 23.805], [2.174, 7.94, 22.332], [5.981, 0.939, 23.855], [1.822, 1.015, 18.006], [5.763, 2.534, 17.73], [2.868, 3.517, 12.273], [9.273, 9.848, 19.822], [0.285, 2.446, 18.404], [8.787, 0.945, 23.806], [10.468, 6.151, 18.254], [1.121, 4.405, 18.494], [10.087, 6.191, 23.439], [10.151, 7.983, 19.96], [2.174, 4.442, 22.336], [4.839, 9.689, 23.433], [6.304, 2.693, 22.048], [1.059, 9.692, 22.052], [6.848, 4.353, 18.157], [10.24, 0.942, 20.457], [5.984, 4.438, 23.865], [3.014, 4.208, 15.396], [8.833, 2.696, 21.854], [4.836, 6.19, 23.441], [2.171, 0.943, 22.334], [3.584, 2.699, 21.855], [9.05, 6.182, 19.753], [7.426, 7.941, 22.335], [4.047, 3.058, 16.818], [1.055, 6.191, 22.044], [7.683, 0.941, 19.995], [5.794, 7.666, 16.705], [7.686, 7.974, 20.246], [9.292, 2.566, 19.902], [8.791, 4.449, 23.811], [3.587, 9.689, 21.849], [1.054, 2.692, 22.044], [8.092, 4.244, 16.271], [7.623, 6.302, 18.25], [2.315, 4.798, 20.148], [2.698, 3.025, 18.165], [3.838, 9.566, 19.705], [9.252, 6.422, 14.832], [10.086, 9.691, 23.441], [3.795, 6.065, 19.762], [0.736, 7.939, 23.861], [0.73, 0.943, 23.863], [4.836, 2.692, 23.44], [5.123, 4.882, 19.053], [0.734, 4.439, 23.862], [7.676, 4.406, 20.094], [3.543, 7.942, 23.804], [7.003, 0.901, 17.892], [10.085, 2.692, 23.438], [6.662, 8.153, 18.516], [6.668, 1.438, 13.618], [9.739, 2.743, 16.489], [6.31, 9.69, 22.042], [8.833, 6.193, 21.853], [4.197, 9.461, 15.912], [10.158, 10.015, 11.687], [1.174, 3.751, 13.491], [8.216, 3.62, 10.392], [5.259, 7.119, 10.914], [8.117, 1.456, 15.966], [1.053, 8.019, 18.294], [0.283, 8.305, 16.212], [2.307, 9.708, 14.858], [0.41, 10.14, 14.882], [0.271, 4.983, 11.923], [10.085, 7.5, 11.29], [10.189, 4.409, 19.974], [1.413, 6.217, 14.942], [3.435, 1.217, 16.537], [2.866, 9.454, 17.876], [3.075, 9.997, 12.972], [8.075, 9.614, 18.083], [8.207, 8.047, 13.222], [5.512, 4.891, 16.423], [5.51, 10.079, 18.591], [2.523, 7.918, 20.113], [7.94, 4.654, 14.304]]}, "structure_after_r2SCAN": {"cell_angstrom": [10.5, 10.5, 29.0], "elements": "Si Si O O Si O O Si O Si Si Si O O O O Si Si O O O O Si O O O O O Si O Si O O O O O Si O Si O Si O O O O O O O O O Si O Si Si Si Si O Si O O O O O Si Si O O O O O O Si O O O O O O Hf O O O O O Hf O O Hf O Hf O O Hf O O O Hf Hf O Hf Hf O O Hf O O O O Hf Hf O Hf Hf Hf O O O O Hf O O O O O O O Hf O Hf Hf O O Hf O O O O Hf Hf Hf O Hf O O Ce O Ce O Ce O Ce O O Sc O O O O O O Sc O Ce O O O Ce", "tags": "10011110111001011101001010100101101010011100011111101000111000010011101011221221211222222111112112122221121222212121111222111111212221212121112211111111111111111111111", "positions_angstrom": [[5.626, 6.61, 15.416], [10.06, 7.42, 6.233], [2.42, 7.739, 7.372], [3.821, 8.072, 9.671], [7.41, 0.679, 14.703], [0.21, 3.331, 9.212], [4.507, 5.558, 12.129], [6.4, 3.985, 6.78], [6.77, 0.911, 10.928], [0.499, 0.911, 11.683], [5.792, 1.532, 12.083], [7.18, 6.887, 5.927], [9.618, 8.591, 7.285], [4.664, 9.268, 13.723], [2.889, 2.609, 8.296], [0.749, 9.138, 9.451], [9.446, 2.682, 10.019], [7.74, 4.92, 9.438], [6.654, 5.325, 5.837], [9.126, 5.78, 9.63], [2.307, 5.9, 5.576], [6.117, 7.909, 5.196], [4.223, 4.061, 11.574], [0.992, 3.598, 6.77], [4.12, 4.198, 9.948], [8.722, 7.001, 5.367], [2.009, 8.72, 11.762], [6.251, 1.048, 8.344], [8.091, 9.01, 7.65], [9.719, 3.396, 14.137], [3.432, 8.661, 8.222], [1.684, 0.784, 10.546], [8.496, 10.098, 14.178], [0.709, 1.144, 8.217], [4.375, 0.838, 12.066], [4.889, 4.062, 7.349], [9.653, 5.944, 11.172], [2.571, 5.163, 8.05], [4.986, 8.916, 5.821], [6.805, 8.443, 11.689], [1.485, 0.031, 9.08], [0.598, 1.296, 15.942], [0.806, 8.001, 5.329], [0.138, 6.085, 6.994], [6.625, 2.439, 6.198], [2.693, 6.124, 17.241], [8.75, 1.43, 9.264], [8.352, 5.944, 12.182], [10.057, 2.19, 11.452], [6.476, 5.781, 9.912], [0.194, 7.343, 14.787], [2.778, 10.134, 8.214], [0.592, 8.764, 11.039], [1.266, 2.675, 8.105], [3.678, 4.028, 8.416], [6.469, 0.862, 6.719], [0.49, 10.198, 18.138], [2.825, 5.928, 15.606], [6.325, 0.156, 15.8], [7.447, 4.266, 7.979], [7.717, 10.283, 6.663], [4.834, 8.659, 7.428], [3.55, 8.438, 5.135], [7.36, 0.612, 9.468], [1.484, 5.181, 6.824], [7.299, 7.582, 7.413], [1.191, 0.999, 13.124], [7.764, 9.548, 9.152], [5.539, 3.15, 11.924], [5.354, 0.035, 5.794], [6.629, 6.73, 14.139], [2.321, 7.546, 5.757], [2.775, 0.854, 19.584], [8.402, 2.784, 17.911], [3.672, 4.615, 23.531], [6.118, 8.11, 23.578], [5.131, 7.922, 19.292], [6.438, 6.358, 21.766], [7.554, 1.11, 22.046], [4.031, 6.908, 15.108], [3.717, 6.354, 21.57], [0.753, 4.249, 16.131], [10.533, 8.42, 13.583], [8.971, 9.857, 21.569], [7.555, 4.609, 22.052], [8.925, 8.11, 23.527], [3.671, 1.11, 23.521], [2.306, 8.107, 22.048], [6.113, 1.105, 23.571], [1.958, 1.182, 17.737], [5.915, 2.722, 17.415], [2.85, 3.514, 12.258], [9.421, 10.001, 19.546], [0.425, 2.64, 18.123], [8.919, 1.112, 23.523], [10.595, 6.29, 17.938], [1.256, 4.58, 18.202], [10.219, 6.357, 23.155], [10.308, 8.133, 19.675], [2.306, 4.609, 22.052], [4.971, 9.855, 23.15], [6.436, 2.86, 21.764], [1.191, 9.858, 21.768], [6.99, 4.532, 17.898], [10.397, 1.099, 20.163], [6.117, 4.605, 23.582], [3.184, 4.413, 15.135], [8.965, 2.863, 21.57], [4.968, 6.356, 23.158], [2.303, 1.11, 22.051], [3.716, 2.866, 21.572], [9.192, 6.353, 19.465], [7.558, 8.107, 22.052], [4.186, 3.23, 16.556], [1.187, 6.357, 21.761], [7.828, 1.103, 19.746], [5.912, 7.839, 16.44], [7.833, 8.148, 19.958], [9.451, 2.724, 19.644], [8.923, 4.615, 23.528], [3.719, 9.855, 21.566], [1.186, 2.858, 21.761], [8.297, 4.444, 16.137], [7.753, 6.486, 17.976], [2.438, 4.993, 19.821], [2.828, 3.186, 17.881], [3.972, 9.733, 19.45], [9.348, 6.478, 14.617], [10.218, 9.857, 23.157], [3.939, 6.25, 19.494], [0.868, 8.105, 23.578], [0.862, 1.11, 23.58], [4.968, 2.858, 23.157], [5.179, 5.073, 18.584], [0.866, 4.606, 23.578], [7.78, 4.595, 19.809], [3.675, 8.108, 23.52], [7.108, 1.066, 17.692], [10.217, 2.858, 23.155], [6.805, 8.33, 18.241], [6.667, 1.466, 13.487], [9.824, 2.867, 16.27], [6.442, 9.856, 21.758], [8.965, 6.36, 21.57], [4.292, 9.63, 15.661], [10.13, 10.029, 11.572], [1.199, 3.915, 13.533], [8.199, 3.652, 10.389], [5.254, 7.173, 10.983], [8.187, 1.655, 15.728], [1.21, 8.175, 18.023], [0.274, 8.405, 15.999], [2.347, 9.794, 14.708], [0.421, 10.233, 14.741], [0.299, 5.051, 11.869], [10.071, 7.523, 11.179], [10.321, 4.583, 19.688], [1.53, 6.384, 14.693], [3.566, 1.406, 16.236], [3.016, 9.626, 17.613], [3.035, 10.089, 12.789], [8.213, 9.796, 17.82], [8.316, 8.189, 13.004], [5.786, 5.074, 15.953], [5.644, 10.273, 18.399], [2.67, 8.066, 19.83], [7.928, 4.8, 14.176]]}, "run_times": ["melt and quench of 2 cells with the learned potential PET-MAD, 64 runs (167 atoms): 2,553 to 7,236 s each on 4 vCPUs (AMD EPYC, Intel Xeon).", "r²SCAN relaxation, 128 runs (167 atoms): 514 to 8,829 s each on 16 vCPUs (AMD EPYC, Intel Xeon).", "HSE06 single point, 4 runs (167 atoms): 463 to 1,348 s each on 16 vCPUs (AMD EPYC, Intel Xeon)."]}